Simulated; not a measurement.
{"formula": "Cs2Rb3Br5", "space_group": "C2/m", "property": "point defect", "of": {"defect": "interstitial Br"}, "method": {"name": "r²SCAN+rVV10 supercell at one k-point, searched from several starting structures in PBEsol, corrected for its size, and set against HSE06's band edges", "program": "VASP 6.6.1, with our DFT code for the band edges and the permittivity, and pydefect 0.10.1 for the correction"}, "notes": ["Charges from +1 to −1 were calculated, in a supercell of 50 atoms whose images lie 12.7 Å apart. There, at one mean-value k-point, away from Γ, VASP relaxed nine defect structures with PBEsol, and then, with r²SCAN+rVV10, the best at each charge that the defect held. A relaxation stops, often at its first step in the second functional, once it is predicted to gain under 4 meV more in the first or 8 meV in the second, and that gain is counted. One that runs out of steps may have up to 50 meV left. The size correction (after Kumagai and Oba) uses a static permittivity of 4.7 to 5.9 by axis.", "Each charge's spin was chosen at a k-point that splits degenerate levels, and in PBEsol unless another came close there, so a higher one may be the true one. Only its likeliest places were calculated, so a lower one may have been missed. Only the nearest neighbours are listed, so longer bonds may be left out.", "The remaining notes are on the crystal's structure and ground state.", "The gap of a halide in r²SCAN+rVV10 is typically 25 to 35% too narrow, by our tests."], "caution": "Some of these results are doubtful; see the notes after them.", "structure": {"cell": {"a": 17.857, "b": 4.737, "c": 12.73, "beta": 126.7}, "sites": [["Cs", "4i", 0.17, 0, 0.7689], ["Rb", "2a", 0, 0, 0], ["Rb", "4i", 0.3864, 0, 0.6265], ["Br", "2d", 0, 0.5, 0.5], ["Br", "4i", 0.2076, 0, 0.3034], ["Br", "4i", 0.4027, 0, 0.0834]], "relaxed_in": "r²SCAN+rVV10", "starting_structure": "a calculated one from the Alexandria database"}, "values": {"stable_charges": null, "transition_levels": null, "formation_energy_with_fermi_level_at_valence_band_top_eV": null, "formation_energy_with_fermi_level_in_mid_gap_eV": null}, "ground_state": {"method": "r²SCAN+rVV10", "program": "our DFT code", "energy_above_hull_meV_per_atom": 54, "magnetic_order": "none"}, "notes_on_the_results": {"notes": ["The band edges are HSE06's, by our DFT code, 5.2 eV apart. Aligned by the mean electrostatic potential, HSE06's valence-band top lies 0.46 eV below r²SCAN+rVV10's, and its conduction-band bottom 0.27 eV above r²SCAN+rVV10's, whose gap is 4.47 eV with the supercell's settings. Unless it is said below, a deep level stays put while those edges move, so its depth changes by that edge's shift.", "The defect's levels aren't settled, since at a charge of −1 the whole cell rearranged. Started from the same rearrangement, the perfect supercell gains nothing that matters in PBEsol, so the rearrangement is the defect's own, and reaches too far for this cell.", "The study goes on without counting those runs of the defect, so none of the numbers below is settled. As the Fermi level rises through the gap, the defect's charge goes from +1 to 0, then −1. (+1/0) lies 1.34 eV above the valence-band top and 3.86 eV below the conduction-band bottom. (0/−1) lies 2.80 eV above the valence-band top and 2.40 eV below the conduction-band bottom.", "At a charge of −1, it has 1 Rb at 3.21 Å, 3 Cs at 3.29 to 3.34 Å and 4 Br at 3.53 to 3.81 Å, and 2 Br atoms have moved 0.8 Å away from it. At a charge of 0, with one unpaired electron and 79% of the atoms' spin on two Br, it has 2 Br at 3.02 to 3.48 Å, 2 Rb at 3.42 Å and 2 Cs at 3.43 Å, and one Br atom has moved 1.5 Å away from it. At a charge of +1, it has 2 Br at 2.52 to 2.94 Å, and one Br atom has moved 1.2 Å away from it.", "Formation energy, not settled: 1.28 eV with the Fermi level in mid-gap (−0.06 eV at the valence-band top and −1.11 eV at the conduction-band bottom), under the conditions of growth that favour the defect most, with a chemical potential, counted from the element at 0 K, of −1.08 eV for Br, in equilibrium with Br₂ gas at 1000 K and 1 bar. Under the conditions that favour it least, it costs 2.89 eV more. Where the energy is below zero, the defect would form until it had moved the Fermi level. These energies put the crystal 54 meV per atom above its competing phases of other formulas, so it is taken as level with them, which narrows the chemical potentials' range or fixes them.", "At a charge of −1 the defect can capture a hole from the valence-band top, which frees 2.80 eV. Its luminescence isn't settled, since its levels aren't, so these numbers are only for information. The atoms then rearrange, by 58.8 amu^½ Å in mass-weighted distance, and give 1.60 eV to phonons, so the emission peaks at 1.20 eV. Of that relaxation, 0.29 eV is the correction for the cell's size, mostly for the ions' polarisation beyond it. The motion and its forces are only those within the cell. An atom moves by 1.5 Å or more, so that distance is too long if a like site lies nearer. By the forces that set off that motion, the phonons' mean energy is 6 meV, and so the Huang–Rhys factor is 250. That makes the band 0.24 eV wide at half its height in the cold, and 0.68 eV at 300 K. The two states' parabolas cross 0.23 eV up, which is the classical barrier to capture without light. Any error in HSE06's gap passes into these energies.", "At a charge of +1 and −1 at least one starting structure didn't settle, or rearranged the whole cell, and is left out. Not every starting structure settled in the search for a distortion that traps a hole at a charge of −1, so a lower state at a charge of 0 may have been missed.", "These further numbers aren't settled. Another state at a charge of −1 isn't counted, since the whole cell rearranged. If it is counted, then by r²SCAN+rVV10's own states, at +1, 0 and −1, (0/−1) lies 1.35 eV above the valence-band top. The formation energy in mid-gap is then 0.04 eV, under the conditions of growth that favour the defect most. At a charge of 0 the search for a trapped hole found one that is bound by 3.15 eV, but without the hole that structure relaxes in PBEsol to 0.15 eV below the counted one at −1. The distortion that traps the hole costs 1.12 eV, so that its light would peak at 0.93 eV."], "on_the_method": {"known_error": "This sort of defect wasn't checked systematically, but donors' levels deeper than 0.1 eV were 0.4 eV from measured ones on average, and anion vacancies' 0.6 eV; formation energies were 0.5 eV off for Schottky and Frenkel pairs, nearly all in halides, and a like calculation of neutral oxygen vacancies was 0.8 eV off."}}, "run_times": {"this_property": ["Our DFT code, r²SCAN single point, 2 runs (10 atoms): 9 s (24 k-points) and 19 s (108 k-points) on 4 vCPUs (Intel Xeon).", "Our DFT code, r²SCAN single point with band energies (10 atoms, 24 k-points, bands at 74 k-points): 11 s on 16 vCPUs (Intel Xeon).", "Our DFT code, r²SCAN single point with band energies, 2 runs (10 atoms): 12 s (24 k-points, bands at 5 k-points) and 12 s (54 k-points, bands at 4 k-points) on 4 vCPUs (Intel Xeon).", "Our DFT code, HSE06 single point (10 atoms, 24 k-points): 62 s on 16 vCPUs (Intel Xeon).", "Our DFT code, r²SCAN DFPT Γ-point phonons, permittivity and Born charges with their ground state (10 atoms, 24 k-points, further k-points of its own for the field's response): 27 s on 16 vCPUs (Intel Xeon).", "pydefect, finite-size charge corrections, 21 runs: 2 to 3 s each on 4 vCPUs (AMD EPYC), summing to 45 s.", "Its runs, timed or not, include those on the perfect crystal, and any on an element, but not those behind its hull of competing phases."]}}